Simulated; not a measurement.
{"formula": "Zr3Cu4Si6", "space_group": "I4/mmm", "property": "Raman spectrum", "method": {"name": "harmonic modes at Γ, from force constants by perturbation theory in r²SCAN", "program": "The DFT code, with our own scripts for the modes and their symmetries", "known_error": "In our tests on 8 metals, half of 23 measured Raman lines were met within 2.1%, but three were 13 to 15% off."}, "notes": ["Only a few kinds of bond are examined in naming a mode's motion, so it may also stretch others.", "The lines' areas aren't calculated.", "The k-points can move a metal's low modes far: in our tests a denser mesh raised one by half in one metal, and made a large imaginary one real in another."], "caution": "Some of these results are doubtful; see the notes after them.", "structure": {"cell": {"a": 3.713, "c": 28.19}, "sites": [["Zr", "2a", 0, 0, 0], ["Zr", "4e", 0, 0, 0.3256], ["Cu", "8g", 0, 0.5, 0.0899], ["Si", "4d", 0, 0.5, 0.25], ["Si", "4e", 0, 0, 0.1446], ["Si", "4e", 0, 0, 0.4591]], "relaxed_in": "r²SCAN", "starting_structure": "a measured one from the Crystallography Open Database"}, "values": {"lines_allowed_by_symmetry": 12, "strongest_line_cm-1": null, "strongest_line_percent_of_area": null, "strongest_line_efficiency_1e-9_per_cm_per_sr": null, "total_efficiency_1e-9_per_cm_per_sr": null, "lines": [{"frequency_cm-1": 87, "symmetry": "Eg", "kinetic_energy_and_motion": "Cu 62%, Zr 22%, Si 16%"}, {"frequency_cm-1": 132, "symmetry": "A1g", "kinetic_energy_and_motion": "Cu 67%, Si 18%, Zr 15%"}, {"frequency_cm-1": 154, "symmetry": "Eg", "kinetic_energy_and_motion": "Zr 48%, Cu 36%, Si 16%"}, {"frequency_cm-1": 174, "symmetry": "B1g", "kinetic_energy_and_motion": "Cu 100%"}, {"frequency_cm-1": 181, "symmetry": "Eg", "kinetic_energy_and_motion": "Cu 74%, Zr 18%"}, {"frequency_cm-1": 219, "symmetry": "A1g", "kinetic_energy_and_motion": "Zr 84%, Cu 16%"}, {"frequency_cm-1": 232, "symmetry": "Eg", "kinetic_energy_and_motion": "Si 98%; stretches Si–Si"}, {"frequency_cm-1": 282, "symmetry": "A1g", "kinetic_energy_and_motion": "Si 83%, Cu 16%; stretches Cu–Si"}, {"frequency_cm-1": 286, "symmetry": "B1g", "kinetic_energy_and_motion": "Si 100%"}, {"frequency_cm-1": 342, "symmetry": "Eg", "kinetic_energy_and_motion": "Si 80%, Cu 18%; stretches Cu–Si"}, {"frequency_cm-1": 354, "symmetry": "Eg", "kinetic_energy_and_motion": "Si 82%; stretches Cu–Si"}, {"frequency_cm-1": 502, "symmetry": "A1g", "kinetic_energy_and_motion": "Si 99%; stretches Cu–Si and Si–Si"}], "optical_modes_by_where_symmetry_allows_them": {"Raman": "4A1g + 2B1g + 6Eg", "infrared": "5A2u + 6Eu", "neither Raman nor infrared": "B2u"}}, "ground_state": {"method": "r²SCAN", "program": "dft", "energy_above_hull_meV_per_atom": 0, "magnetic_order": "none"}, "notes_on_the_results": {"notes": ["In r²SCAN the crystal has no gap, so any laser would be in resonance.", "A separate calculation of its harmonic spectrum, by frozen waves, found no imaginary mode at its own wavevectors."]}, "run_times": {"this_property": ["r²SCAN DFPT Γ-point phonons with their ground state (13 atoms, 484 k-points): 31 min on 16 vCPUs (AMD EPYC)."]}}